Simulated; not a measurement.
{"molecule": "B(OEt)", "what": "The cross section and rate for the ionisation of ethoxoboron by electrons, with its polarisability, in the gas", "formula": "C2H5BO", "ligands": {"OEt": "ethoxo"}, "about": "Each species is calculated as one molecule in vacuum, in its lowest form found. Molecules are chosen to fill series, and some have never been made.", "series": ["The ions of M(OEt), in the gas", "The ions of BX, in the gas", "The ions of BHₙ(OEt), in the gas", "The ions of BMeₙ(OEt), in the gas", "The ions of BClₙ(OEt), in the gas", "The ions of B(OEt)ₙ, in the gas"], "method": {"structure": "The lowest form found of the neutral, a singlet, from starts that the learned potential OrbMol-v2 proposed. It was relaxed in ωB97X-D3(BJ), in PySCF.", "cross_section": "The binary-encounter-Bethe (BEB) model of Kim and Rudd (Phys. Rev. A 50, 3954), a formula with no fitted constant, on the binding and kinetic energies of Hartree–Fock orbitals from PySCF 2.15.1. Those are in def2-TZVP. The level with the largest share (100%) of the orbital that ωB97X-D3(BJ)'s ion lacks is moved to ωB97M-V's vertical ionisation energy, as is any that lies above that, and the others keep Hartree–Fock's energies, which are often too deep. The rates depend strongly on those levels, so they're rougher than the peak. It's the total over all the ions that a collision gives, but leaves out excitation followed by autoionisation. Orbitals of like energies are listed together.", "on_G₀W₀'s_levels": "The same sum, on ωB97X-D3(BJ)'s orbitals in that basis, with their binding energies from PySCF's G₀W₀ (density-fitted, by analytic continuation), and with no level moved. Each estimates a band of the photoelectron spectrum, without spin–orbit coupling, though beyond about 20 eV a real band often breaks up into satellites. Levels that DFT puts deeper than 40 eV only keep DFT's energies, and are marked so. A level's make-up is Löwdin's, in the free atoms' orbitals.", "dipole_and_polarisability": "ωB97M-V without its VV10 term, in PySCF, with all electrons in x2c-TZVPPall and diffuse functions. The polarisability is the electronic part alone, from the dipole in small static fields."}, "checks_against_measurements": ["On 13 measured peak cross sections of main-group molecules (etchants, CO2 and halides of Si, Ga, Ge and Sn), BEB on Hartree–Fock's levels is off by a mean of 1.54 Å² (20.6%), and it misses the limits that were set beforehand (20% in values, 50% in their differences, and 85% of those with the right sign). Its mean signed error is -9.8%, and its largest is 3.71 Å². Its differences between related molecules are 38% off, and 10 of the 11 that are clearly not zero have the right sign. On those 13, BEB on G₀W₀'s levels is off by 22.7%, and misses the limits too. On 7 more (alcohols, oxides of nitrogen and C2H2), which are too few to judge, the two are off by 12.5% and 20.6%, or 16.1% and 19.5% with a rough value for SiMe4.", "The rates, and the cross sections away from the peak, aren't checked.", "On 240 measured photoelectron bands up to 20 eV, of 50 small closed-shell molecules with no metal (matched in order), G₀W₀ is off by a mean of 0.24 eV (1.6%) and at most 1.0 eV, which passes the limit of 3% that was set beforehand. On 58 measured first bands of closed shells, many with heavy atoms, G₀W₀ is off by a mean of 0.15 eV (1.3%) and at most 0.5 eV, which passes the limit of 3% that was set beforehand. Radicals' aren't checked.", "On 16 measured polarisabilities (of hydrides, halides, three metallocenes and OsO4), ωB97M-V is off by a mean of 0.31 Å³ (3.6%), which passes the limit of 6% that was set beforehand, as do its trends. It had no case like this one, so this counts as unchecked."], "vertical_ionisation_energy_eV": {"ωB97M-V": 9.15, "PBE0-D3(BJ)": 8.88, "r²SCAN-D4": 8.73, "B2GP-PLYP-D3(BJ)": 8.92, "CCSD(T)": 9.13}, "Hartree–Fock_orbitals_[binding_eV,kinetic_eV,electrons]": [[9.4, 25.5, 2, "moved to the ionisation energy"], [13.7, 41.1, 2], [14.0, 46.2, 2], [15.3, 30.6, 2], [15.6, 38.7, 2], [17.7, 43.8, 2], [18.7, 33.3, 2], [19.9, 45.2, 2], [24.7, 42.0, 2], [28.8, 40.7, 2], [38.6, 72.5, 2], [207.8, 297.0, 2], [307.0, 436.0, 4], [560.6, 794.2, 2]], "BEB_cross_section_Å²": {"10 eV": 0.159, "12 eV": 0.54, "15 eV": 1.14, "20 eV": 2.69, "30 eV": 5.32, "50 eV": 7.65, "70 eV": 8.23, "100 eV": 8.12, "200 eV": 6.56, "500 eV": 3.91, "1000 eV": 2.38}, "its_peak": {"eV": 78, "Å²": 8.27}, "BEB_rate_coefficient_for_Maxwellian_electrons_m³_per_s": {"kT = 2 eV": {"value": 2.5e-16, "with_the_methods'_highest_and_lowest_ionisation_energies": [2.5e-16, 3.3e-16]}, "kT = 3 eV": {"value": 1.8e-15, "with_the_methods'_highest_and_lowest_ionisation_energies": [1.8e-15, 2.1e-15]}, "kT = 5 eV": {"value": 1.1e-14, "with_the_methods'_highest_and_lowest_ionisation_energies": [1.1e-14, 1.2e-14]}, "kT = 10 eV": {"value": 5.4e-14, "with_the_methods'_highest_and_lowest_ionisation_energies": [5.4e-14, 5.7e-14]}}, "on_G₀W₀'s_levels": {"G₀W₀_levels_[binding_eV,kinetic_eV,electrons,make-up]": [[9.2, 27.4, 2, "66% B 2s, 25% B 2p"], [13.0, 43.9, 2, "36% O 2p, 28% H 1s"], [13.1, 49.3, 2, "42% O 2p, 36% C 2p"], [14.7, 33.2, 2, "49% C 2p, 34% H 1s"], [14.7, 36.8, 2, "44% C 2p, 27% H 1s"], [16.4, 42.7, 2, "42% C 2p, 38% O 2p"], [17.5, 32.0, 2, "52% C 2p, 21% O 2p"], [18.6, 44.6, 2, "35% C 2p, 32% O 2p"], [22.4, 43.5, 2, "30% C 2s, 25% O 2p"], [25.6, 42.6, 2, "51% C 2s, 23% H 1s"], [33.1, 72.9, 2, "66% O 2s"], [187.3, 296.3, 2, "100% B 1s", "DFT's"], [281.1, 435.5, 4, "99% C 1s", "DFT's"], [524.4, 793.7, 2, "100% O 1s", "DFT's"]], "BEB_cross_section_Å²": {"10 eV": 0.14, "12 eV": 0.502, "15 eV": 1.21, "20 eV": 3.02, "30 eV": 5.88, "50 eV": 8.34, "70 eV": 8.93, "100 eV": 8.77, "200 eV": 7.05, "500 eV": 4.19, "1000 eV": 2.55}, "its_peak": {"eV": 77, "Å²": 8.96}, "BEB_rate_coefficient_for_Maxwellian_electrons_m³_per_s": {"kT = 2 eV": 2.5e-16, "kT = 3 eV": 1.8e-15, "kT = 5 eV": 1.1e-14, "kT = 10 eV": 6e-14}, "agreement": "Its first level, at 9.21 eV, is 1% above ωB97M-V's vertical ionisation energy. Its peak is 8% above that on Hartree–Fock's levels, and its rate at kT = 3 eV is 4% above theirs."}, "in_ωB97M-V": {"dipole_moment_D": 4.33, "mean_polarisability_Å³": 7.39}, "atoms_in_ωB97X-D3(BJ)_Å": "B 0.000 0.000 0.000; C 0.475 -3.155 0.089; C 1.501 -2.103 -0.275; O 1.016 -0.781 0.003; H 0.889 -4.146 -0.112; H -0.435 -3.030 -0.501; H 0.217 -3.093 1.148; H 2.417 -2.216 0.306; H 1.754 -2.131 -1.335", "run_times": ["ωB97X-D3(BJ) relaxations of a neutral species, with its vibrations, and its single points in four functionals and with spin–orbit coupling, and its ions at that structure, its Hartree–Fock orbitals and its dipole in small fields, in PySCF (9 atoms): 385 s on 4 vCPUs (AMD EPYC).", "ωB97X-D3(BJ) single points of a neutral and its cation, with the neutral's Hartree–Fock orbitals and G0W0 levels, in PySCF (9 atoms): 22 s on 4 vCPUs (Intel Xeon)."]}